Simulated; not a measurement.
{"formula": "Mg2HgZnS4", "space_group": "I-42m", "property": "point defect", "of": {"defect": "Li on Mg's site"}, "method": {"name": "r²SCAN supercell at one k-point, searched from several starting structures in PBEsol, corrected for its size, and set against HSE06's band edges", "program": "VASP 6.6.1, with our DFT code for the band edges and the permittivity, and pydefect 0.10.1 for the correction", "known_error": "Twenty-four acceptors' levels were 0.26 eV from measured ones on average, and mostly too deep; formation energies were 0.5 eV off for Schottky and Frenkel pairs, nearly all in halides, and a like calculation of neutral oxygen vacancies was 0.8 eV off."}, "notes": ["Charges from +3 to −1 were calculated, in a supercell of 48 atoms whose images lie 10.6 Å apart. There, at one mean-value k-point, away from Γ, VASP relaxed 14 defect structures with PBEsol, and then, with r²SCAN, the best at each charge that the defect held. A relaxation stops, often at its first step in the second functional, once it is predicted to gain under 4 meV more in the first or 8 meV in the second, and that gain is counted. One that runs out of steps may have up to 50 meV left. The size correction (after Kumagai and Oba) uses a static permittivity of 9.2 to 9.3 by axis.", "This Li has no valence electron left to give once the defect's charge is −1, so at +1 the further holes are on the host's atoms. Only the nearest neighbours are listed, so longer bonds may be left out. HSE06 often makes so wide a gap too narrow, by a few tenths of an eV or, in the widest, by over 2 eV, so levels may lie further from one edge or both than is given, and one just inside the true gap may be missed. The edges' error also passes into the formation energies of charged states, and of those with a shallow or localised carrier.", "The remaining notes are on the crystal's structure and ground state.", "The gap in r²SCAN is typically 20 to 30% too narrow, by our tests."], "caution": "Some of these results are doubtful; see the notes after them.", "values": {"host_band_gap_eV": 2.79, "stable_charges": [1, -1], "further_charges_may_be_stable": true, "transition_levels": [{"charges": "+1/-1", "above_valence_band_eV": 0.66, "below_conduction_band_eV": 2.13}], "formation_energy_with_fermi_level_at_valence_band_top_eV": {"+1": 0.41, "-1": 1.74}, "formation_energy_with_fermi_level_in_mid_gap_eV": 0.34, "growth_for_these_energies": {"favours_the_defect": "most", "chemical_potentials_from_elements_at_0_K_eV": {"Li": -2.27, "Mg": -3.35}, "in_equilibrium_with": ["the phases into which the crystal would decompose, in its place", "elemental S", "solid MgS from the Materials Project", "solid Li₂S from the Materials Project"]}}, "structure": {"cell": {"a": 5.691, "c": 11.155}, "sites": [["Mg", "4d", 0, 0.5, 0.25], ["Hg", "2a", 0, 0, 0], ["Zn", "2b", 0, 0, 0.5], ["S", "8i", 0.2326, 0.2326, 0.374]], "relaxed_in": "r²SCAN", "starting_structure": "a calculated one from the Alexandria database"}, "ground_state": {"method": "r²SCAN", "program": "our DFT code", "energy_above_hull_meV_per_atom": 29, "magnetic_order": "none"}, "notes_on_the_results": {"notes": ["Aligned by the mean electrostatic potential, HSE06's valence-band top lies 0.43 eV below r²SCAN's, and its conduction-band bottom 0.18 eV above r²SCAN's, whose gap is 2.18 eV with the supercell's settings. These values leave out spin–orbit coupling, which hardly changes the ground state's gap. Unless it is said below, a deep level stays put while those edges move, so its depth changes by that edge's shift.", "The level (+1/−1) takes more than one electron at once, but there the charge 0 lies 0.06 eV higher with its hole self-trapped (and its self-interaction taken out), so near that a negative U isn't shown.", "At a charge of −1, it has 4 S at 2.39 to 2.42 Å, where Mg had 4 S at 2.45 Å. At a charge of +1, it has 4 S at 2.28 to 2.40 Å, where Mg had 4 S at 2.45 Å, and lies 0.4 Å off the site, and one S atom has moved 1.1 Å off its site, and two S have formed a bond of 2.11 Å.", "These energies put the crystal 29 meV per atom above its competing phases of other formulas, which is within the functional's error, so it is taken as level with them, which narrows the chemical potentials' range or fixes them.", "The following capture's numbers are only for information, and aren't settled, since one of its two states is never stable. At a charge of 0 the defect can capture an electron from the conduction-band bottom, which frees 2.18 eV. The atoms then move, by 4.7 amu^½ Å in mass-weighted distance, and give 0.59 eV to phonons, so the emission peaks at 1.60 eV. Of that relaxation, 0.17 eV is the correction for the cell's size, mostly for the ions' polarisation beyond it. The motion and its forces are only those within the cell. By the forces that set off that motion, the phonons' mean energy is 28 meV, and so the Huang–Rhys factor is 21. That makes the band 0.30 eV wide at half its height in the cold, and 0.43 eV at 300 K. The two states' parabolas cross 1.1 eV up, which is the classical barrier to capture without light. Any error in HSE06's gap passes into these energies. This capture is at the level (0/−1), 0.61 eV above the valence-band top and 2.18 eV below the conduction-band bottom. That isn't among the levels above, since the state at a charge of 0 misses being stable by 0.06 eV where it comes nearest. In that state the hole traps itself. 56% of its orbital is on one S, with 14% in all on two more S nearby. The first S's bond to Zn, of 2.31 Å, lengthens by 0.05 Å, its bond to Li, of 2.40 Å, lengthens by 0.50 Å, its bond to Mg, of 2.42 Å, lengthens by 0.07 Å, and its bond to Hg, of 2.51 Å, lengthens by 0.12 Å. The S moves 0.32 Å relative to those neighbours.", "With the Fermi level at the valence-band top, the formation energy is 1.13 eV at a charge of 0. By these runs that charge is never stable.", "With the Fermi level less than 1.05 eV below the conduction-band bottom its energy is below zero, so it would form until it had pushed the Fermi level back."]}, "run_times": {"this_property": ["Our DFT code, r²SCAN single point (8 atoms, 75 k-points): 4 s on 4 vCPUs (AMD EPYC).", "Our DFT code, HSE06 single point (8 atoms, 75 k-points): 25 s on 16 vCPUs (AMD EPYC).", "Our DFT code, r²SCAN single point with band energies (8 atoms, 5×5×5 k-mesh, bands at 4 k-points): 6 s on 4 vCPUs (AMD EPYC).", "Our DFT code, r²SCAN DFPT Γ-point phonons, permittivity and Born charges with their ground state (8 atoms, 75 k-points, further k-points of its own for the field's response): 23 s on 16 vCPUs (AMD EPYC).", "pydefect, finite-size charge corrections, 19 runs: 2 to 5 s each on 4 vCPUs (AMD EPYC), summing to 48 s.", "Its runs, timed or not, include those on the perfect crystal, and any on an element, but not those behind its hull of competing phases."]}}